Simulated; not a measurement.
{"material": "amorphous SiO₂/largely crystalline HfO₂ with an oxide layer of 75% Sc and 25% Bi", "family": "dipole layers between amorphous silica and largely crystalline hafnia", "design": {"dopant": "Bi", "codopant": "Sc", "share": 75}, "added_cations_1e14_per_cm2": {"Bi": 1.81, "Sc": 5.44}, "method": "Learned potentials made this structure. NEP89 quenched the two films, and PET-MAD relaxed them, and then, with every mass set to 25 u, melted the middle of the stack at 5000 K, held it at 3200 K for 4.5 ps, cooled it to 1400 K in 9 ps and then to 100 K, and relaxed it. r²SCAN at 500 eV (PAW, Γ point, dipole correction) then relaxed it for up to 12 steps, towards 0.12 eV/Å. Atoms tagged 0 stayed where the potentials put them, and those tagged 2 moved as one body. The undoped stacks' and crystalline oxides' values were calculated beforehand in the DFT code, with the same PAW files. A threshold shift is the vacuum step of a blank, which is the same stack with a layer of HfO₂, less this stack's.", "check_against_measurements": "This method missed its check: for six elements, differences between mean shifts were 0.32 V off, where 0.25 was allowed and predicting no change gives 0.44. That supports a large change's direction, and not its size. The other quantities are unchecked. No measured shift was compared for Bi. Measured with Sc alone, in other stacks: −0.05 V for a whole film of its oxide, with fixed charge taken out (Adachi et al., ECS Transactions 11(4), 157, 2007).", "limits": "There is no silicon channel, gate metal or fixed charge, and the layer was put at the interface by hand. The potentials have no explicit long-range electrostatics. PET-MAD's energies favour large dipoles more than r²SCAN's do, so it probably exaggerates differences between layers. The slab's free faces can set its gap. The melt's height is fixed by an assumed volume for each oxide, which the added thickness mostly repeats.", "note": "This is one small glass. Its step scatters from glass to glass by 0.6 to 1.2 V, depending on the layer, so only the mean of many is a prediction. A state's shares are as the DFT code divides it among the atoms, and another division would give other shares.", "zero_of_the_shifts": "The blank only adds HfO₂ to HfO₂, which should shift nothing, yet its vacuum step lies 0.26 ± 0.05 V from that of the stack with no layer, for an unknown cause. So the zero of these shifts is unsure by about that much, and those from the blank were mostly more negative than the measured ones.", "threshold_shift_of_all_cells_V": {"mean": -0.292, "standard_error": 0.066, "cells": 126, "mean_from_the_stack_with_no_layer": -0.022}, "r2SCAN": {"vacuum_step_hafnia_less_silica_eV": -1.057, "slab_gap_eV": 3.381, "highest_filled_state_shares": {"O": 0.93, "Si": 0.0, "Hf": 0.05, "Bi": 0.0, "Sc": 0.02}, "lowest_empty_state_shares": {"O": 0.43, "Si": 0.01, "Hf": 0.06, "Bi": 0.46, "Sc": 0.04}, "threshold_shift_V": -0.331, "largest_force_left_eV_per_angstrom": 0.038, "dopants": {"Bi": {"effective_coordination_number": 3.81, "oxygen_bond_angstrom": 2.2, "share_of_its_oxygens_on_Si": 0.38, "share_of_its_oxygens_on_Hf": 0.5}, "Sc": {"effective_coordination_number": 5.17, "oxygen_bond_angstrom": 2.097, "share_of_its_oxygens_on_Si": 0.32, "share_of_its_oxygens_on_Hf": 0.64}}, "Si_O_Si_bridges": 43, "oxygens_on_one_Si": 10, "O_O_bonds": 0}, "structure_from_the_learned_potentials": {"cell_angstrom": [10.5, 10.5, 29.0], "elements": "O O O Si O O Si Si O O O O O O Si O O Si Si O O O Si O O Si Si Si Si O O O Si Si O O O O O O O O O Si O Si O O O O O O Si Si Si O Si O Si O Si O O Si O Si Si O O O O O O O Hf O O O Hf O O O Hf O O O O Hf Hf Hf O Hf Hf Hf O Hf Hf O Hf O Hf Hf O O O Hf Hf O O O O O Hf O O O Hf O O O Hf Hf O Hf O Hf Hf O O O O O O O O O Hf O O O O O O O O O Bi Sc O Sc Sc O O Sc Sc O O O O O O Bi O Sc", "tags": "00101011101100111000011000001111010101111000110011001100011111110000110021212221121112122211212111211121221221111212221222212111111222112222121211111111111111111111", "positions_angstrom": [[1.993, 1.491, 8.998], [4.124, 2.274, 7.601], [3.162, 9.725, 10.043], [9.264, 4.665, 6.076], [9.426, 1.803, 12.314], [5.684, 2.677, 5.569], [4.68, 10.064, 9.632], [3.893, 4.05, 11.283], [8.123, 0.62, 10.411], [8.797, 4.752, 7.631], [9.975, 9.857, 13.503], [0.831, 5.883, 10.097], [2.145, 7.383, 8.061], [10.11, 0.345, 8.753], [6.711, 5.357, 10.987], [0.808, 0.148, 11.274], [3.57, 3.565, 9.782], [0.971, 0.713, 7.99], [4.201, 2.12, 5.995], [4.209, 0.537, 5.633], [8.827, 8.846, 6.086], [4.212, 2.706, 12.164], [8.743, 10.16, 9.301], [0.707, 1.694, 6.707], [6.186, 9.282, 6.066], [2.077, 8.446, 6.828], [9.853, 7.606, 6.396], [4.667, 9.713, 6.454], [5.226, 1.469, 11.822], [2.521, 9.134, 12.381], [7.268, 9.115, 12.327], [6.86, 4.792, 9.448], [0.854, 7.152, 9.025], [8.063, 5.445, 13.736], [7.365, 2.613, 7.7], [5.198, 4.991, 11.406], [4.688, 10.034, 8.042], [5.781, 9.026, 10.146], [0.7, 8.436, 15.947], [0.956, 8.387, 10.115], [4.714, 0.252, 12.794], [10.065, 7.369, 8.022], [2.804, 2.816, 5.422], [7.881, 3.848, 8.618], [5.043, 1.018, 10.273], [8.214, 2.013, 11.17], [1.689, 9.894, 7.433], [1.978, 3.761, 7.699], [7.722, 4.888, 12.21], [6.955, 6.913, 10.895], [3.549, 8.567, 6.153], [7.71, 10.076, 8.089], [3.837, 9.425, 13.288], [1.145, 5.524, 11.727], [2.926, 2.761, 8.568], [8.186, 3.61, 5.403], [1.425, 3.113, 6.314], [8.548, 8.724, 10.033], [0.069, 0.589, 12.636], [1.068, 1.44, 13.622], [7.132, 8.499, 10.868], [8.56, 4.121, 14.605], [6.762, 2.079, 11.968], [1.861, 9.43, 10.941], [9.304, 6.249, 5.66], [7.235, 2.443, 6.078], [7.643, 9.903, 6.479], [7.726, 0.898, 5.787], [8.554, 3.101, 9.986], [0.218, 4.402, 12.465], [0.268, 4.088, 5.743], [0.856, 7.983, 5.844], [8.223, 4.919, 23.544], [9.425, 8.464, 19.94], [1.679, 3.166, 23.168], [0.884, 6.347, 19.013], [8.221, 1.419, 23.54], [0.207, 10.167, 21.783], [9.594, 8.416, 22.069], [3.972, 10.001, 17.734], [4.695, 8.086, 13.381], [0.205, 3.168, 21.781], [5.609, 8.731, 18.101], [6.877, 8.51, 19.748], [6.589, 4.879, 19.748], [2.93, 10.174, 21.585], [1.868, 8.678, 18.588], [1.68, 10.167, 23.17], [1.68, 6.665, 23.164], [6.93, 6.666, 23.172], [9.661, 1.764, 15.79], [2.817, 2.996, 19.424], [4.346, 8.419, 22.067], [2.993, 10.253, 19.446], [2.974, 8.419, 23.536], [8.064, 10.264, 19.392], [7.701, 6.646, 19.513], [4.111, 8.418, 19.885], [6.926, 3.166, 23.169], [4.849, 8.148, 16.244], [7.734, 3.154, 19.484], [10.198, 5.036, 18.073], [0.531, 1.418, 23.596], [6.934, 10.066, 17.745], [2.974, 4.916, 23.535], [9.593, 1.417, 22.069], [0.056, 1.646, 18.016], [5.782, 8.42, 23.597], [5.456, 3.166, 21.779], [0.54, 5.517, 16.199], [9.463, 1.512, 19.801], [2.658, 4.898, 11.813], [5.184, 4.914, 18.093], [2.932, 6.668, 21.581], [6.566, 3.493, 17.67], [5.458, 6.668, 21.782], [4.341, 1.416, 22.069], [0.533, 4.92, 23.594], [2.756, 6.706, 15.12], [8.181, 10.167, 21.586], [6.929, 10.167, 23.169], [9.592, 4.917, 22.069], [8.224, 8.417, 23.542], [0.761, 6.85, 14.699], [0.533, 8.414, 23.595], [2.73, 6.839, 19.47], [4.906, 6.766, 14.893], [4.06, 1.456, 19.94], [6.788, 6.297, 14.268], [1.631, 1.217, 19.254], [1.755, 3.521, 15.088], [8.18, 6.667, 21.586], [0.208, 6.666, 21.775], [5.782, 4.917, 23.594], [6.937, 1.4, 19.691], [9.199, 4.874, 19.891], [4.345, 4.917, 22.065], [5.78, 1.416, 23.595], [2.927, 3.162, 21.582], [2.972, 1.418, 23.544], [3.82, 4.908, 19.879], [8.178, 3.17, 21.585], [9.042, 3.21, 17.753], [5.46, 10.168, 21.776], [8.975, 6.688, 17.91], [1.433, 0.708, 16.562], [7.658, 2.603, 15.997], [2.83, 8.8, 16.462], [1.13, 6.8, 12.716], [2.696, 4.875, 16.331], [8.326, 8.502, 13.801], [3.644, 3.471, 17.684], [9.247, 6.588, 13.942], [0.041, 3.237, 14.024], [9.994, 10.21, 15.666], [1.084, 3.531, 18.386], [8.312, 9.331, 15.474], [3.418, 6.295, 17.754], [3.161, 9.819, 14.736], [9.731, 10.217, 17.866], [4.731, 5.022, 15.926], [2.731, 1.582, 15.188], [6.169, 6.718, 18.059], [10.391, 8.205, 18.257]]}, "structure_after_r2SCAN": {"cell_angstrom": [10.5, 10.5, 29.0], "elements": "O O O Si O O Si Si O O O O O O Si O O Si Si O O O Si O O Si Si Si Si O O O Si Si O O O O O O O O O Si O Si O O O O O O Si Si Si O Si O Si O Si O O Si O Si Si O O O O O O O Hf O O O Hf O O O Hf O O O O Hf Hf Hf O Hf Hf Hf O Hf Hf O Hf O Hf Hf O O O Hf Hf O O O O O Hf O O O Hf O O O Hf Hf O Hf O Hf Hf O O O O O O O O O Hf O O O O O O O O O Bi Sc O Sc Sc O O Sc Sc O O O O O O Bi O Sc", "tags": "00101011101100111000011000001111010101111000110011001100011111110000110021212221121112122211212111211121221221111212221222212111111222112222121211111111111111111111", "positions_angstrom": [[1.993, 1.491, 8.998], [4.124, 2.274, 7.601], [3.156, 9.737, 10.054], [9.264, 4.665, 6.076], [9.401, 1.866, 12.249], [5.684, 2.677, 5.569], [4.66, 10.105, 9.621], [3.884, 4.121, 11.235], [8.078, 0.692, 10.348], [8.797, 4.752, 7.631], [9.937, 9.907, 13.339], [0.83, 5.844, 9.999], [2.145, 7.383, 8.061], [10.11, 0.345, 8.753], [6.675, 5.436, 10.904], [0.752, 0.234, 11.13], [3.582, 3.6, 9.748], [0.971, 0.713, 7.99], [4.201, 2.12, 5.995], [4.209, 0.537, 5.633], [8.827, 8.846, 6.086], [4.23, 2.802, 12.131], [8.736, 10.193, 9.298], [0.707, 1.694, 6.707], [6.186, 9.282, 6.066], [2.077, 8.446, 6.828], [9.853, 7.606, 6.396], [4.667, 9.713, 6.454], [5.21, 1.555, 11.745], [2.353, 9.28, 12.373], [7.201, 9.25, 12.302], [6.832, 4.811, 9.399], [0.854, 7.152, 9.025], [8.083, 5.606, 13.556], [7.365, 2.613, 7.7], [5.155, 5.108, 11.34], [4.688, 10.034, 8.042], [5.774, 9.085, 10.123], [0.737, 8.643, 15.751], [0.928, 8.402, 10.083], [4.66, 0.363, 12.706], [10.065, 7.369, 8.022], [2.804, 2.816, 5.422], [7.881, 3.848, 8.618], [5.005, 1.09, 10.207], [8.196, 2.067, 11.125], [1.689, 9.894, 7.433], [1.978, 3.761, 7.699], [7.691, 4.943, 12.103], [6.94, 6.989, 10.86], [3.549, 8.567, 6.153], [7.71, 10.076, 8.089], [3.755, 9.552, 13.148], [1.12, 5.533, 11.618], [2.926, 2.761, 8.568], [8.186, 3.61, 5.403], [1.425, 3.113, 6.314], [8.552, 8.786, 10.073], [0.052, 0.658, 12.516], [1.046, 1.484, 13.522], [7.11, 8.579, 10.866], [8.529, 4.334, 14.495], [6.743, 2.147, 11.912], [1.798, 9.488, 10.88], [9.304, 6.249, 5.66], [7.235, 2.443, 6.078], [7.643, 9.903, 6.479], [7.726, 0.898, 5.787], [8.576, 3.156, 9.967], [0.147, 4.472, 12.35], [0.268, 4.088, 5.743], [0.856, 7.983, 5.844], [8.134, 5.28, 23.167], [9.32, 8.742, 19.569], [1.59, 3.527, 22.791], [0.833, 6.638, 18.588], [8.132, 1.78, 23.162], [0.119, 10.528, 21.405], [9.505, 8.777, 21.692], [3.896, 10.236, 17.353], [4.608, 8.214, 13.034], [0.117, 3.529, 21.404], [5.586, 9.078, 17.699], [6.812, 8.874, 19.349], [6.52, 5.226, 19.411], [2.842, 10.535, 21.208], [1.775, 8.993, 18.326], [1.591, 10.528, 22.793], [1.591, 7.026, 22.786], [6.842, 7.027, 22.794], [9.605, 1.988, 15.5], [2.726, 3.33, 19.086], [4.257, 8.78, 21.689], [2.928, 10.59, 19.067], [2.885, 8.78, 23.159], [7.988, 10.614, 19.019], [7.658, 6.996, 19.137], [4.052, 8.768, 19.526], [6.838, 3.527, 22.791], [4.936, 8.385, 15.846], [7.66, 3.493, 19.137], [10.116, 5.336, 17.69], [0.442, 1.779, 23.219], [6.854, 10.481, 17.354], [2.885, 5.277, 23.157], [9.505, 1.778, 21.692], [-0.007, 1.957, 17.716], [5.694, 8.781, 23.219], [5.367, 3.527, 21.401], [0.522, 5.709, 15.81], [9.374, 1.872, 19.472], [2.623, 4.908, 11.775], [5.147, 5.26, 17.762], [2.844, 7.029, 21.203], [6.5, 3.828, 17.325], [5.37, 7.029, 21.405], [4.252, 1.777, 21.691], [0.444, 5.28, 23.217], [2.743, 6.929, 14.807], [8.093, 10.528, 21.208], [6.84, 10.528, 22.791], [9.503, 5.278, 21.692], [8.135, 8.778, 23.165], [0.744, 7.114, 14.406], [0.444, 8.775, 23.218], [2.649, 7.187, 19.124], [4.905, 6.967, 14.56], [3.987, 1.8, 19.547], [6.848, 6.557, 14.041], [1.551, 1.562, 18.972], [1.809, 3.636, 14.852], [8.092, 7.028, 21.209], [0.119, 7.027, 21.397], [5.693, 5.278, 23.216], [6.857, 1.75, 19.33], [9.138, 5.221, 19.511], [4.256, 5.278, 21.687], [5.691, 1.777, 23.218], [2.838, 3.523, 21.204], [2.884, 1.779, 23.167], [3.731, 5.282, 19.496], [8.089, 3.531, 21.207], [8.961, 3.498, 17.404], [5.371, 10.529, 21.398], [8.916, 6.983, 17.51], [1.371, 0.979, 16.366], [7.566, 2.792, 15.737], [2.826, 8.774, 16.252], [1.14, 6.888, 12.473], [2.645, 5.093, 15.994], [8.214, 8.562, 13.776], [3.586, 3.808, 17.367], [9.272, 6.738, 13.682], [0.04, 3.323, 13.943], [10.055, 10.43, 15.414], [1.016, 3.847, 18.016], [8.443, 9.393, 15.428], [3.362, 6.768, 17.361], [3.144, 9.946, 14.611], [9.677, 10.538, 17.596], [4.703, 5.27, 15.62], [2.789, 1.689, 15.053], [6.14, 7.044, 17.707], [10.318, 8.502, 17.894]]}, "run_times": ["melt and quench of 2 cells with the learned potential PET-MAD, 64 runs (164 atoms): 3,296 to 5,388 s each on 4 vCPUs (AMD EPYC).", "r²SCAN relaxation, 126 runs (164 atoms): 92 to 1,962 s each on 16 vCPUs (AMD EPYC, Intel Xeon).", "HSE06 single point, 4 runs (164 atoms): 405 to 858 s each on 16 vCPUs (AMD EPYC, Intel Xeon)."]}